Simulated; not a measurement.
{"material": "amorphous SiO₂/largely crystalline HfO₂ with an oxide layer of 50% Ho and 50% Lu", "family": "dipole layers between amorphous silica and largely crystalline hafnia", "design": {"dopant": "Lu", "codopant": "Ho", "share": 50}, "added_cations_1e14_per_cm2": {"Ho": 3.63, "Lu": 3.63}, "method": "Learned potentials made this structure. NEP89 quenched the two films, and PET-MAD relaxed them, and then, with every mass set to 25 u, melted the middle of the stack at 5000 K, held it at 3200 K for 4.5 ps, cooled it to 1400 K in 9 ps and then to 100 K, and relaxed it. r²SCAN in our DFT code at 500 eV (PAW, Γ point, dipole correction) then relaxed it for up to 12 steps, towards 0.12 eV/Å. Atoms tagged 0 stayed where the potentials put them, and those tagged 2 moved as one body. The undoped stacks' and crystalline oxides' values were calculated beforehand in our DFT code, with the same PAW files. A threshold shift is the vacuum step of a blank, which is the same stack with a layer of HfO₂, less this stack's. The learned potential is poor for open 4f shells, so it melted Y in place of Ho, and only the DFT relaxation tells the two apart. There Ho is trivalent, with its 4f electrons held in the core, so their levels are left out of the gap.", "check_against_measurements": "This method missed its check: for six elements, differences between mean shifts were 0.32 V off, where 0.25 was allowed and predicting no change gives 0.44. That supports a large change's direction, and not its size. The other quantities are unchecked. No measured shift was compared for Ho. No measured shift was compared for Lu.", "limits": "There is no silicon channel, gate metal or fixed charge, and the layer was put at the interface by hand. The potentials have no explicit long-range electrostatics. PET-MAD's energies favour large dipoles more than r²SCAN's do, so it probably exaggerates differences between layers. The slab's free faces can set its gap. The melt's height is fixed by an assumed volume for each oxide, which the added thickness mostly repeats.", "note": "This is one small glass. Its step scatters from glass to glass by 0.6 to 1.2 V, depending on the layer, so only the mean of many is a prediction. A state's shares are as our DFT code divides it among the atoms, and another division would give other shares.", "caution": "Some of these results are doubtful; see the notes after them.", "zero_of_the_shifts": "The blank only adds HfO₂ to HfO₂, which should shift nothing, yet its vacuum step lies 0.26 ± 0.05 V from that of the stack with no layer, for an unknown cause. So the zero of these shifts is unsure by about that much, and those from the blank were mostly more negative than the measured ones. This layer's mean shift is negative from the blank and positive from the stack with no layer, so the calculation doesn't show which way it moves a threshold.", "threshold_shift_of_all_cells_V": {"mean": -0.219, "standard_error": 0.072, "cells": 128, "mean_from_the_stack_with_no_layer": 0.046}, "r2SCAN": {"vacuum_step_hafnia_less_silica_eV": -0.23, "slab_gap_eV": 4.44, "highest_filled_state_shares": {"Si": 0.01, "O": 0.94, "Hf": 0.03, "Lu": 0.01, "Ho": 0.0}, "lowest_empty_state_shares": {"Si": 0.18, "O": 0.69, "Hf": 0.02, "Lu": 0.1, "Ho": 0.02}, "threshold_shift_V": -2.075, "largest_force_left_eV_per_angstrom": 0.063, "dopants": {"Ho": {"effective_coordination_number": 5.66, "oxygen_bond_angstrom": 2.272, "share_of_its_oxygens_on_Si": 0.45, "share_of_its_oxygens_on_Hf": 0.68}, "Lu": {"effective_coordination_number": 5.49, "oxygen_bond_angstrom": 2.216, "share_of_its_oxygens_on_Si": 0.62, "share_of_its_oxygens_on_Hf": 0.38}}, "Si_O_Si_bridges": 41, "oxygens_on_one_Si": 14, "O_O_bonds": 0}, "structure_from_the_learned_potentials": {"cell_angstrom": [10.5, 10.5, 29.0], "elements": "Si O Si Si Si O O Si O O Si O O O O O Si O Si O O O O Si O Si Si O O O O Si O O O Si Si Si O O O Si Si Si Si O Si O O O O O O Si O O Si O O O O O O O O O Si O O Si O O Hf Hf O O O O Hf O Hf O O O O O O O Hf O O O O Hf Hf O O O Hf Hf O O Hf Hf O O O Hf O O O O O O O Hf Hf O Hf O O O O O O O O Hf O Hf O Hf Hf O O Hf O Hf O Hf O Hf Hf O O O Lu Ho O Lu Lu Lu O Ho O O O O O O O O Ho Ho", "tags": "00010100000110000111010101100011010000111011011010101100001101001110101121222121112211121121222212212221221122112221221111221112121121122122111111111111111111111111", "positions_angstrom": [[4.517, 4.554, 6.12], [3.075, 4.313, 6.814], [4.161, 9.939, 6.137], [9.992, 9.31, 12.582], [8.043, 7.101, 6.203], [4.627, 0.162, 12.671], [4.951, 3.144, 5.464], [3.866, 0.668, 8.618], [1.1, 3.578, 8.48], [8.564, 9.489, 8.569], [5.426, 1.963, 6.481], [10.059, 9.287, 10.922], [8.445, 8.871, 12.964], [9.339, 2.092, 8.208], [1.422, 2.11, 6.373], [8.844, 5.83, 5.606], [1.598, 0.598, 6.954], [6.602, 9.901, 11.318], [5.5, 0.591, 11.345], [7.918, 7.855, 10.633], [9.036, 8.365, 6.265], [6.747, 2.92, 13.803], [6.899, 2.22, 7.046], [10.247, 4.101, 11.862], [2.257, 0.732, 8.432], [7.209, 8.541, 11.964], [9.21, 8.546, 9.766], [7.51, 6.721, 7.701], [4.508, 1.939, 7.835], [8.569, 0.456, 6.312], [2.883, 8.619, 11.688], [3.106, 9.893, 12.561], [5.689, 4.797, 7.227], [1.412, 1.79, 14.404], [2.621, 10.382, 5.918], [6.006, 6.187, 7.999], [9.541, 4.578, 6.322], [8.461, 1.982, 6.827], [6.23, 7.476, 12.651], [6.195, 5.883, 9.538], [9.817, 7.207, 9.173], [9.264, 9.726, 7.102], [5.848, 3.278, 12.456], [5.182, 6.565, 16.065], [1.624, 3.633, 6.927], [2.121, 0.638, 12.172], [0.9, 1.379, 12.919], [5.227, 0.574, 5.666], [0.382, 5.521, 11.588], [0.638, 4.596, 6.063], [10.132, 0.392, 12.96], [5.017, 7.252, 7.279], [0.582, 8.41, 13.343], [5.384, 6.074, 12.914], [9.304, 4.631, 7.956], [4.519, 5.859, 5.129], [5.155, 7.275, 5.652], [0.322, 10.137, 7.146], [6.223, 2.051, 11.417], [5.406, 5.739, 14.573], [6.736, 7.377, 5.268], [4.292, 3.226, 12.67], [4.384, 8.617, 5.231], [4.37, 9.854, 7.777], [9.048, 2.19, 14.812], [9.487, 3.81, 10.334], [8.279, 3.435, 14.226], [8.979, 3.137, 5.805], [3.91, 6.153, 12.399], [10.008, 3.449, 8.841], [7.882, 4.526, 15.36], [1.863, 5.211, 14.004], [3.615, 3.008, 22.35], [1.858, 6.765, 19.696], [8.858, 1.598, 21.865], [3.617, 1.636, 23.825], [1.868, 4.126, 22.048], [4.503, 1.944, 15.16], [0.116, 3.012, 22.346], [7.124, 2.304, 20.15], [5.281, 1.606, 19.643], [0.133, 5.568, 19.991], [5.364, 1.598, 21.864], [3.613, 6.896, 23.796], [6.36, 10.084, 16.118], [5.662, 10.332, 18.799], [3.464, 10.053, 16.714], [1.87, 9.383, 22.036], [5.496, 6.586, 19.78], [8.443, 10.35, 18.602], [7.116, 4.457, 23.869], [1.793, 5.462, 18.08], [3.612, 4.454, 23.871], [0.119, 8.266, 22.317], [5.364, 5.604, 23.434], [8.864, 4.123, 22.054], [0.432, 7.06, 15.921], [3.621, 9.692, 23.855], [8.868, 0.342, 23.442], [1.788, 5.545, 15.947], [5.363, 4.124, 22.059], [0.118, 4.457, 23.863], [7.118, 8.263, 22.321], [4.669, 0.053, 15.228], [0.115, 6.896, 23.788], [5.361, 6.851, 21.842], [3.611, 2.835, 20.196], [8.73, 6.566, 19.713], [5.373, 9.381, 22.04], [1.868, 6.856, 21.838], [0.296, 10.163, 16.689], [0.282, 0.342, 19.607], [7.113, 1.638, 23.826], [0.12, 9.694, 23.855], [0.117, 1.637, 23.816], [10.286, 9.281, 18.45], [3.62, 8.264, 22.318], [7.113, 6.897, 23.797], [8.929, 1.525, 19.653], [3.697, 5.64, 19.748], [5.234, 2.686, 17.983], [0.028, 8.065, 20.12], [8.86, 6.853, 21.839], [7.122, 9.693, 23.86], [7.061, 5.448, 19.853], [1.827, 8.371, 18.226], [8.756, 7.92, 17.917], [1.867, 5.604, 23.427], [3.606, 7.111, 15.974], [7.113, 3.01, 22.352], [0.08, 2.849, 20.235], [6.921, 9.072, 17.749], [8.865, 5.604, 23.429], [1.728, 2.706, 18.132], [7.148, 8.01, 20.134], [5.37, 0.342, 23.444], [1.871, 1.6, 21.863], [0.095, 4.18, 18.467], [8.868, 9.381, 22.037], [1.871, 0.342, 23.441], [3.541, 8.094, 20.238], [1.834, 1.63, 19.797], [3.766, 9.267, 18.58], [9.007, 5.352, 18.044], [4.444, 0.573, 10.114], [6.633, 7.391, 16.178], [8.301, 5.859, 9.764], [0.056, 1.894, 16.228], [5.253, 7.911, 18.218], [2.928, 3.307, 14.165], [1.926, 6.784, 12.415], [3.579, 4.088, 18.285], [3.373, 0.38, 19.648], [1.749, 8.825, 15.753], [9.018, 4.113, 12.92], [5.307, 5.393, 17.229], [3.355, 4.141, 16.063], [0.344, 4.188, 16.323], [3.097, 9.598, 14.181], [6.273, 4.852, 12.181], [0.677, 2.799, 12.124], [9.35, 2.528, 18.008], [8.787, 6.357, 16.2], [5.773, 3.561, 16.02]]}, "structure_after_r2SCAN": {"cell_angstrom": [10.5, 10.5, 29.0], "elements": "Si O Si Si Si O O Si O O Si O O O O O Si O Si O O O O Si O Si Si O O O O Si O O O Si Si Si O O O Si Si Si Si O Si O O O O O O Si O O Si O O O O O O O O O Si O O Si O O Hf Hf O O O O Hf O Hf O O O O O O O Hf O O O O Hf Hf O O O Hf Hf O O Hf Hf O O O Hf O O O O O O O Hf Hf O Hf O O O O O O O O Hf O Hf O Hf Hf O O Hf O Hf O Hf O Hf Hf O O O Lu Ho O Lu Lu Lu O Ho O O O O O O O O Ho Ho", "tags": "00010100000110000111010101100011010000111011011010101100001101001110101121222121112211121121222212212221221122112221221111221112121121122122111111111111111111111111", "positions_angstrom": [[4.517, 4.554, 6.12], [3.075, 4.313, 6.814], [4.161, 9.939, 6.137], [9.776, 9.548, 12.588], [8.043, 7.101, 6.203], [4.394, 0.401, 12.67], [4.951, 3.144, 5.464], [3.866, 0.668, 8.618], [1.1, 3.578, 8.48], [8.564, 9.489, 8.569], [5.426, 1.963, 6.481], [9.913, 9.44, 10.947], [8.266, 9.018, 12.977], [9.339, 2.092, 8.208], [1.422, 2.11, 6.373], [8.844, 5.83, 5.606], [1.598, 0.598, 6.954], [6.476, 10.109, 11.38], [5.352, 0.779, 11.394], [7.776, 7.987, 10.648], [9.036, 8.365, 6.265], [6.358, 3.177, 13.806], [6.899, 2.22, 7.046], [9.955, 4.286, 11.873], [2.257, 0.732, 8.432], [7.034, 8.699, 11.959], [9.113, 8.615, 9.822], [7.51, 6.721, 7.701], [4.508, 1.939, 7.835], [8.569, 0.456, 6.312], [2.628, 8.934, 11.581], [2.849, 10.173, 12.508], [5.689, 4.797, 7.227], [1.143, 1.994, 14.459], [2.621, 10.382, 5.918], [6.006, 6.187, 7.999], [9.541, 4.578, 6.322], [8.461, 1.982, 6.827], [5.991, 7.688, 12.624], [6.207, 5.885, 9.537], [9.773, 7.288, 9.27], [9.264, 9.726, 7.102], [5.493, 3.513, 12.434], [4.66, 6.986, 15.978], [1.624, 3.633, 6.927], [1.865, 0.937, 12.145], [0.652, 1.615, 12.968], [5.227, 0.574, 5.666], [-0.089, 5.759, 11.487], [0.638, 4.596, 6.063], [9.868, 0.643, 12.912], [5.017, 7.252, 7.279], [0.404, 8.698, 13.335], [5.054, 6.333, 12.866], [9.304, 4.631, 7.956], [4.519, 5.859, 5.129], [5.155, 7.275, 5.652], [0.322, 10.137, 7.146], [5.979, 2.276, 11.436], [4.942, 6.061, 14.524], [6.736, 7.377, 5.268], [3.925, 3.464, 12.541], [4.384, 8.617, 5.231], [4.37, 9.854, 7.777], [8.738, 2.547, 14.72], [9.43, 3.772, 10.314], [7.888, 3.749, 14.164], [8.979, 3.137, 5.805], [3.607, 6.452, 12.264], [10.008, 3.449, 8.841], [7.466, 4.917, 15.204], [1.414, 5.596, 13.815], [3.022, 3.544, 22.179], [1.293, 7.25, 19.522], [8.265, 2.133, 21.694], [3.024, 2.171, 23.653], [1.275, 4.662, 21.877], [4.075, 2.407, 15.05], [-0.477, 3.547, 22.174], [6.552, 2.79, 19.964], [4.705, 2.084, 19.494], [-0.442, 6.07, 19.81], [4.771, 2.133, 21.693], [3.02, 7.431, 23.624], [5.867, 10.532, 16.048], [5.105, 10.789, 18.708], [2.935, 10.522, 16.582], [1.277, 9.918, 21.865], [4.903, 7.071, 19.618], [7.903, 10.818, 18.459], [6.523, 4.992, 23.697], [1.231, 5.923, 17.908], [3.019, 4.989, 23.699], [-0.474, 8.802, 22.145], [4.771, 6.14, 23.263], [8.271, 4.659, 21.882], [-0.099, 7.477, 15.788], [3.028, 10.228, 23.683], [8.275, 0.877, 23.271], [1.236, 5.951, 15.771], [4.77, 4.659, 21.887], [-0.475, 4.992, 23.692], [6.525, 8.798, 22.149], [4.213, 0.508, 15.154], [-0.478, 7.431, 23.617], [4.768, 7.386, 21.671], [3.026, 3.341, 20.025], [8.164, 7.059, 19.547], [4.78, 9.916, 21.868], [1.275, 7.391, 21.667], [-0.18, 10.571, 16.526], [-0.271, 0.844, 19.412], [6.52, 2.174, 23.654], [-0.473, 10.229, 23.683], [-0.476, 2.173, 23.644], [9.746, 9.759, 18.279], [3.027, 8.799, 22.147], [6.52, 7.432, 23.626], [8.36, 2.016, 19.476], [3.114, 6.126, 19.598], [4.672, 3.135, 17.828], [-0.537, 8.572, 19.959], [8.267, 7.388, 21.668], [6.529, 10.228, 23.688], [6.494, 5.963, 19.731], [1.289, 8.818, 18.059], [8.231, 8.375, 17.762], [1.274, 6.14, 23.256], [3.088, 7.504, 15.822], [6.52, 3.545, 22.18], [-0.499, 3.364, 20.058], [6.392, 9.514, 17.693], [8.272, 6.139, 23.258], [1.156, 3.161, 17.948], [6.564, 8.53, 19.908], [4.778, 0.877, 23.272], [1.278, 2.135, 21.692], [-0.48, 4.663, 18.291], [8.275, 9.916, 21.866], [1.278, 0.877, 23.269], [2.97, 8.588, 20.078], [1.264, 2.128, 19.646], [3.219, 9.764, 18.439], [8.42, 5.811, 17.88], [4.371, 0.631, 10.121], [6.112, 7.799, 16.057], [8.315, 5.904, 9.861], [-0.311, 2.281, 16.196], [4.666, 8.37, 18.036], [2.508, 3.683, 14.018], [1.62, 7.086, 12.243], [3.02, 4.558, 18.123], [2.792, 0.884, 19.478], [1.291, 9.206, 15.635], [8.615, 4.312, 12.771], [4.761, 5.826, 17.152], [2.828, 4.568, 15.915], [-0.192, 4.618, 16.143], [2.771, 9.88, 14.107], [5.925, 5.087, 12.199], [0.495, 3.118, 12.291], [8.809, 2.984, 17.826], [8.265, 6.808, 16.046], [5.297, 4.017, 15.928]]}, "notes_on_the_results": {"known_limit": "Where our DFT code holds a lanthanide's 4f shell in the core, it uses pslibrary's PAW files with an added f projector. That projector was set by agreement with VASP, so a repeat in VASP isn't wholly independent. "}, "run_times": ["melt and quench of 2 cells with the learned potential PET-MAD, 64 runs (164 atoms): 3,390 to 8,119 s each on 4 vCPUs (AMD EPYC).", "r²SCAN relaxation in our DFT code, 128 runs (164 atoms): 139 to 1,400 s each on 16 vCPUs (AMD EPYC, Intel Xeon).", "HSE06 single point in our DFT code, 4 runs (164 atoms): 642 to 1,086 s each on 16 vCPUs (AMD EPYC, Intel Xeon)."]}